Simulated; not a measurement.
{"formula": "K4BiPu3O12", "space_group": "I4/mmm", "property": "refractive index and optical absorption", "method": {"name": "r²SCAN by independent particles, moved to HSE06's gap, without excitons, local fields, phonons or spin–orbit coupling", "program": "dft", "known_error": "In our test on PbTe, whose gap spin–orbit coupling nearly closes, this method falsely made it a solar cell of 28% efficiency."}, "notes": ["Spin–orbit coupling, which is left out, splits a partly filled f shell, and may change the gap and this spectrum markedly.", "The onsets share the error of HSE06's gap. We have no test on such magnets, and in our tests on four magnetic dioxides of actinides HSE06 missed the measured gap by 0.3 eV on average.", "Coordinates of k are in the reciprocal axes of the conventional cell.", "The remaining notes are on the crystal's structure and ground state.", "A partly filled 5f shell has several states in r²SCAN, and a calculation can end in one that is up to 0.1 eV per atom above the lowest, with another gap and another ranking of the magnetic orders. An order of the 5f electrons can distort a crystal far more here than it really does: in our tests it strained a cubic one by 3.5%.", "r²SCAN puts the filled 5f levels of plutonium too high and the empty ones too low, so the real gap may be much wider than r²SCAN's, as it was by 1.5 to 2 eV in our tests of three dioxides.", "With spin–orbit coupling a gap in r²SCAN is usually too narrow, so it needn't be nearer the real one than the gap without.", "r²SCAN can choose the wrong magnetic order, or give one to a crystal that really has none."], "caution": "Some of these results are doubtful; see the notes after them.", "structure": {"cell": {"a": 8.586, "c": 8.583}, "sites": [["K", "8f", 0.25, 0.25, 0.25], ["Bi", "2a", 0, 0, 0], ["Pu", "2b", 0, 0, 0.5], ["Pu", "4c", 0, 0.5, 0], ["O", "4d", 0, 0.5, 0.25], ["O", "4e", 0, 0, 0.2657], ["O", "8i", 0.2689, 0, 0], ["O", "8j", 0.2664, 0.5, 0]], "relaxed_in": "r²SCAN", "starting_structure": "a calculated one from the Alexandria database"}, "values": {"refractive_index_at_long_wavelengths": 2.42, "electronic_permittivity": 5.85, "refractive_index_at_589_nm": 2.72, "refractive_index_at_589_nm_by_polarisation": {"across c": 2.65, "along c": 2.87}, "birefringence_at_long_wavelengths": 0.087, "birefringence_at_589_nm": 0.223, "abbe_number": null, "onset_of_direct_absorption_at_1_per_μm_eV": 1.8, "onset_above_band_gap_eV": 0.0, "onset_of_direct_absorption_at_10_per_μm_eV": 2.28, "direct_absorption_at_589_nm_per_μm": 6.6, "efficiency_of_an_ideal_solar_cell_0.5_μm_thick_by_direct_absorption_percent": 26.9}, "ground_state": {"method": "r²SCAN", "program": "dft", "energy_above_hull_meV_per_atom": 27, "magnetic_order": "ferrimagnetic"}, "notes_on_the_results": {"notes": ["Spin–orbit coupling takes much of r²SCAN's gap, so this spectrum, which lacks it, may be far from the real one.", "Every transition is moved up by 1.17 eV, which makes the least direct gap 1.80 eV, as in HSE06. That is also its band gap. The calculated cell is nearly 4 copies of a smaller one, whose bands it folds together, so the least direct gap here may be an indirect gap of that smaller cell.", "The transition across r²SCAN's least direct gap, at the zone-boundary point k = (0.5, 0.5, 0) in this cell's folded zone, is weak: its Kane energy 2|p|²/m is 0.09 eV, as a mean over polarisations (0.14 across c and 0.00 along c). The first transition at that point whose mean Kane energy is 1 eV or more lies 0.90 eV higher.", "Some polarisation reaches 1 per μm at 1.80 eV, and at 1.88 eV all of them do, a spread of 0.08 eV. By axis, it is first reached at 1.80 eV across c and 1.88 eV along c.", "Up to 9 eV, the mean ε₂, smoothed by 0.1 eV, has 6 peaks, of which the lowest in energy and the most prominent are 3.1 at 2.4 eV, 6.0 at 3.7 eV, 4.7 at 4.4 eV and 6.1 at 6.4 eV.", "Light of 589 nm lies above the direct gap, so the index there is the real part of a complex one, which we haven't tested and which can change fast with the wavelength. The mean index doesn't rise from 656 nm to 486, where it is 2.93 and 2.57, so it has no Abbe number.", "Sunlight (AM1.5G) offers 19.7 mA/cm² above the band gap of 1.80 eV, of which a film 500 nm thick on a mirror, with no reflection at its front, absorbs 19.5. With only the radiative loss of a perfect absorber with that gap, a film's efficiency would be 26.9%. That is as uncertain as the absorption near the edge.", "The shift exceeds the gap that it corrects, so the strength of the absorption near the edge is uncertain. Where that absorption is strong, the index is uncertain too, even at long wavelengths. In a magnet one shift for all transitions is crude, and those within an ion's own shell, which colour many such crystals, are missing. With Bi and Pu, spin–orbit coupling could lower the edge by anything from almost nothing to about 1.2 eV, and no value from this spectrum is corrected for that. If p, d or f levels of Bi and Pu form a band edge, spin–orbit coupling mixes them, which can brighten a weak or forbidden transition, though not one that parity forbids, and can shrink the spread between polarisations. r²SCAN misplaces the f levels of Pu, so the transitions from or to them are unreliable.", "The remaining notes are on the crystal's structure and ground state.", "The crystal's relaxation began in space group Im-3m with 20 atoms in the primitive cell, and didn't keep that symmetry.", "The ground state's moments on plutonium are the spins alone, without the orbital moments that spin–orbit coupling brings. The real moments on plutonium, and their order, may be quite different, or they may vanish."]}, "run_times": {"this_property": ["HSE06 single point with band energies, 2 runs (20 atoms, 3×3×3 k-mesh, bands at 5 k-points, spin-polarised): 2.5 to 4.0 min each on 16 vCPUs.", "PBEsol+U single point, 2 runs (20 atoms, 2×2×2 k-mesh, spin-polarised): 12 to 28 s each on 4 vCPUs (Intel Xeon).", "PBEsol+U search for the lowest filling of the orbitals (20 atoms, 2×2×2 k-mesh, spin-polarised, light settings): 2.9 min on 4 vCPUs (Intel Xeon).", "r²SCAN single point with independent-particle optics (20 atoms, 108 k-points, 102 empty bands, k·p interpolation between the k-points, spin-polarised): 26 min on 4 vCPUs (Intel Xeon).", "r²SCAN single point with independent-particle optics (20 atoms, 108 k-points, 1 k-point for the optics, 63 empty bands, spin-polarised): 37 s on 16 vCPUs (Intel Xeon).", "Together these used 3.8 vCPU-hours."]}}